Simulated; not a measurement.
{"formula": "BaCa2MoN4", "space_group": "Pmn2_1", "property": "refractive index and optical absorption", "method": {"name": "r²SCAN by independent particles, moved to HSE06's gap, without excitons, local fields, phonons or spin–orbit coupling", "program": "dft", "known_error": "In our tests on 54 crystals with direct gaps over 1.2 eV, it missed the refractive index measured below the gap by 3% on average, while Abbe numbers were about a quarter too high, and absorption near the edge was often only half the measured."}, "notes": ["The onsets share the error of HSE06's gap. In our tests on 150 semiconductors to which it gave 1 to 4 eV, HSE06 missed the measured gap by 0.3 eV on average, and was up to about 1 eV too narrow in ionic ones.", "Coordinates of k are in the reciprocal axes of the conventional cell.", "The remaining notes are on the crystal's structure and ground state.", "The gap in r²SCAN is typically 20 to 30% too narrow, by our tests."], "values": {"refractive_index_at_long_wavelengths": 2.3, "electronic_permittivity": 5.3, "refractive_index_at_589_nm": 2.42, "refractive_index_at_589_nm_by_polarisation": {"along a": 2.43, "along b": 2.43, "along c": 2.4}, "birefringence_at_long_wavelengths": 0.021, "birefringence_at_589_nm": 0.028, "abbe_number": 15, "onset_of_direct_absorption_at_1_per_μm_eV": 3.74, "onset_above_band_gap_eV": 0.21, "onset_of_direct_absorption_at_10_per_μm_eV": 3.91, "direct_absorption_at_589_nm_per_μm": 0, "efficiency_of_an_ideal_solar_cell_0.5_μm_thick_by_direct_absorption_percent": 0.5}, "structure": {"cell": {"a": 7.934, "b": 6.324, "c": 5.848}, "sites": [["Ba", "2a", 0, 0.1522, 0], ["Ca", "4b", 0.2448, 0.329, 0.489], ["Mo", "2a", 0, 0.8058, 0.4738], ["N", "2a", 0, 0.1014, 0.5115], ["N", "2a", 0, 0.7646, 0.1591], ["N", "4b", 0.1949, 0.6817, 0.5938]], "relaxed_in": "r²SCAN", "starting_structure": "a calculated one from the Alexandria database"}, "ground_state": {"method": "r²SCAN", "program": "dft", "energy_above_hull_meV_per_atom": 58, "magnetic_order": "none"}, "notes_on_the_results": {"notes": ["Every transition is moved up by 0.70 eV, which makes the least direct gap 3.53 eV, as in HSE06. That is also its band gap.", "The transition across r²SCAN's least direct gap, at the zone-boundary point k = (0, 0.5, 0), is forbidden or nearly so: its Kane energy 2|p|²/m is under 0.01 eV. The first transition at that point whose mean Kane energy is 1 eV or more lies 0.99 eV higher.", "The polarisations' onsets lie close together: their spread, from where one reaches 1 per μm to where all do, is 0.01 eV.", "Up to 11 eV, the mean ε₂, smoothed by 0.1 eV, has peaks of 7.0 at 4.8 eV and 8.2 at 6.9 eV.", "The remaining notes are on the crystal's structure and ground state.", "The crystal lies 58 meV per atom above another structure of this formula, one built by analogy with a form of BaCa₂WN₄, in space group Pbca."]}, "run_times": {"this_property": ["HSE06 single point with band energies (16 atoms, 36 k-points, bands at 6 k-points): 18 s on 16 vCPUs (AMD EPYC).", "r²SCAN single point with independent-particle optics (16 atoms, 72 k-points, 36-point k-mesh for the optics, 162 bands, k·p interpolation between the k-points): 77 s on 4 vCPUs (AMD EPYC).", "r²SCAN single point with independent-particle optics (16 atoms, 72 k-points, 1 k-point for the optics, 69 empty bands): 33 s on 4 vCPUs (AMD EPYC).", "Together these used 12 vCPU-minutes."]}}